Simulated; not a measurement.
{"material": "A monolayer of SnSiTe₂ (Si and Te above, Sn and Te below), of SnS's type", "series": ["Monolayers of SnS's type, with X and Te above, Sn and Te below: the element X changes", "Monolayers of SnS's type, with Si and Te above, X and Te below: the element X changes", "Monolayers of SnS's type, with Si and X above, Sn and X below: the element X changes", "Monolayers of SnS's type, with Si and X above, Sn and Te below: the element X changes", "Monolayers of SnS's type, with Si and Te above, Sn and X below: the element X changes"], "method": "Plane-wave PAW DFT in VASP, with static nuclei and a dipole correction, for a free-standing layer. It's relaxed in r²SCAN+rVV10 at 500 eV and 10×10 k-points, and everything is relaxed again in each of r²SCAN, PBEsol and LDA. In PBEsol and LDA, in which some of its forms have small gaps, the energies of its path and forms are instead from single points on those structures, with 20×20 k-points. The polar form's lattice is relaxed. HSE06 gives single points on the r²SCAN+rVV10 structures, at 350 eV and 8×8 k-points. Levels are generalised Kohn–Sham ones, on the mesh and the lines of symmetry, or for HSE06 on its mesh and at the main method's edges and valleys. Spin–orbit coupling is left out unless it's named, and starts with spin were tried in r²SCAN+rVV10. The layer's type of structure is assumed, and it may never have been made in that form. The polar form is tested by shaking it and relaxing it again without symmetry, in one cell. A reversal is the same in every cell, on the polar form's lattice. Its path is a climbing-image elastic band without symmetry, by way of the lowest of several forms that lie midway between the polarities. Any other of those that lies under that band's top gets a band too, and the lowest top, to within 1%, is the barrier. It's tested for a lower way beside it, by its curvatures or, if it's a midway form, by a shake. HSE06's barrier is only the highest of its energies at the summits and wells of r²SCAN+rVV10's path, and not its own saddle's. Real layers switch by nuclei and moving walls, so the barrier gives no coercive field or Curie temperature. The FFT grids are set by hand, so that compared runs share them, and VASP warns wherever one is under its accurate size.", "definitions": "The layer has two puckered planes, in a rectangular cell of 4 atoms. Its polar shift is the metals' along x (armchair), against the chalcogens that they face across the layer. The polarisation is the dipole per area, from Berry phases on the straight way from no shift, and the effective charge is a metal's share of that dipole over the shift. The potential's step is the electrostatic potential in the vacuum above less that below, and so is positive where the dipole points up. An electron's vacuum level is that much higher below than above. The barrier is the top of the path over the polar form, with that form's lattice held. A free lattice could instead turn its polar axis by way of the form with the shift along the diagonal, which lies far lower.", "known_errors": ["Against measurements, r²SCAN+rVV10's mean absolute error, as a share of their mean, is 0.4% for lattice constants (16 values; 8% in changes between like cases, with 15 of 16 the right way; mark met); 21% for polar displacements in the types of NbOI₂ and CuInP₂S₆ (8 values, mostly too low; 33% in changes between like cases, with 5 of 5 the right way; mark missed); 5% for the metals' pairing in NbOI₂'s type (3 values, mostly too high; 16% in changes between like cases, with 3 of 3 the right way; mark met); and it's right on whether one cell is polar, antipolar or centred for 17 of 17 compounds (mark met). The marks are our own, and were set beforehand. Nearly all those measurements are of bulk crystals, and some at room temperature. They don't include the lattices of SnS, SnSe, GeS or GeSe, on which the methods differ far more.", "Polarisations and barriers weren't checked against measurements. In an early sample of these monolayers, r²SCAN+rVV10's barriers differ from the RPA's by 4.6% (4 cases, mostly above, and 8% at worst). A barrier depends steeply on the lattice. Repeats with other shakes and four times the search found no lower form, and moved the relaxed barriers by up to 0.2 meV a cell in SnS, GeSe and In₂Se₃, and 2.5 meV (0.9%) in CuInP₂S₆.", "In an early sample, Quantum ESPRESSO differs from VASP by 0.1% (2 cases, mostly below, and 0.8% at worst) in the polarisation, and 3.0% (2 cases, and 47% at worst) in the barrier. Each such percentage is the sum of the differences' sizes over the sum of the values'. A later case can differ by more than the sample's worst.", "Band edges and gaps weren't checked against measurements. These methods' gaps, HSE06's included, are usually under a free layer's quasiparticle gap."], "doubts": ["Some of these results are doubtful; see the notes after them."], "verdict": {"r²SCAN+rVV10": "The polar form is a local minimum.", "r²SCAN": "The polar form is a local minimum.", "PBEsol": "The polar form is a local minimum.", "LDA": "The polar form is a local minimum.", "methods_agree_on_whether_it_has_a_stable_polar_form": "yes", "lower_forms": "Another form, listed below or met on the path of reversal, lies under it by at least 306 meV a cell in r²SCAN+rVV10, 325 meV a cell in r²SCAN, 190 meV a cell in PBEsol and 157 meV a cell in LDA."}, "form_relaxed_from_a_polar_start": {"r²SCAN+rVV10": {"lattice_A": [4.687, 4.237], "thickness_A": 2.85, "polar_shift_A": 0.413}, "r²SCAN": {"lattice_A": [4.874, 4.195], "thickness_A": 2.84, "polar_shift_A": 0.507}, "PBEsol": {"lattice_A": [4.448, 4.267], "thickness_A": 2.95, "polar_shift_A": 0.272}, "LDA": {"lattice_A": [4.401, 4.243], "thickness_A": 2.94, "polar_shift_A": 0.258}, "r²SCAN+rVV10_bonds_A": ["Sn: 1 Te at 2.89, 2 Te at 2.97, 2 Te at 3.36", "Si: 1 Te at 2.65, 2 Te at 2.78, 2 Te at 3.60"], "polarisation_pC_per_m": {"r²SCAN+rVV10": 390.0, "r²SCAN": 430.0, "PBEsol": 300.0, "LDA": 300.0, "HSE06": 384.0}, "effective_charge_e": {"r²SCAN+rVV10": 5.9, "r²SCAN": 5.4, "PBEsol": 6.5, "LDA": 6.8, "HSE06": 5.8}, "potential's_step_V": {"r²SCAN+rVV10": -0.537, "r²SCAN": -0.564, "PBEsol": -0.474, "LDA": -0.442, "HSE06": -0.567}, "gap_eV": {"r²SCAN+rVV10": 0.748, "r²SCAN": 0.849, "PBEsol": 0.522, "PBEsol with spin–orbit coupling": 0.437, "LDA": 0.496, "HSE06": 0.951}, "valence_and_conduction_edges_against_the_vacuum_above_eV": {"r²SCAN+rVV10": [-4.474, -3.726], "r²SCAN": [-4.641, -3.792], "PBEsol": [-4.219, -3.697], "PBEsol with spin–orbit coupling": [-4.163, -3.726], "LDA": [-4.326, -3.831], "HSE06": [-4.599, -3.647]}, "their_places": {"r²SCAN+rVV10": ["0.76 of the way from Γ to X", "0.12 of the way from Y to S"], "PBEsol with spin–orbit coupling": ["0.78 of the way from Γ to X", "0.84 of the way from Γ to Y"], "HSE06": ["0.76 of the way from Γ to X", "0.12 of the way from Y to S"]}}, "other_forms'_energies_on_that_lattice_meV_per_cell": {"with no polar shift": {"r²SCAN+rVV10": 240.86, "r²SCAN": 396.54, "PBEsol": 72.09, "LDA": 60.57, "HSE06": 269.83}, "with the shift turned along y": {"r²SCAN+rVV10": 183.92, "r²SCAN": 339.83, "PBEsol": 40.55, "LDA": 33.2}, "with the cell's two metals shifted opposite ways": {"r²SCAN+rVV10": "relaxes to the polar form", "r²SCAN": "relaxes to the polar form", "PBEsol": "relaxes to the polar form", "LDA": "relaxes to the polar form"}, "relaxed from a start with the two planes slid opposite ways, and the metals close together between the chalcogens": {"r²SCAN+rVV10": -306.05, "r²SCAN": -325.07, "PBEsol": -189.62, "LDA": -156.57}}, "other_forms'_energies_on_their_own_lattices_meV_per_cell": {"with no polar shift": {"r²SCAN+rVV10": 126.46, "r²SCAN": 153.24, "PBEsol": 49.76, "LDA": 42.84}, "with the shift along the diagonal": {"r²SCAN+rVV10": 39.55, "r²SCAN": 53.73, "PBEsol": 12.92, "LDA": 10.97}}, "reversal_with_the_lattice_held": {"barrier_meV_per_cell": {"r²SCAN+rVV10": 184.04, "r²SCAN": 340.47, "PBEsol": 40.51, "LDA": 33.26, "HSE06": 198.6}, "methods_agree_that_the_top_is_above_the_polar_form": "yes", "route": {"r²SCAN+rVV10": "Relaxed along its whole length. At its top the shift is turned along y.", "r²SCAN": "Relaxed along its whole length. At its top the upper and lower metals' shifts are 0.06 and −0.15 Å along x, and their mean is 0.28 Å along y. A band started by way of the form with the shift turned along y, or of any lower one that a shake of it led to, has its top at 340.7 meV.", "PBEsol": "Relaxed along its whole length. At its top the shift is turned along y.", "LDA": "Relaxed along its whole length. At its top the shift is turned along y."}, "r²SCAN+rVV10_path": {"distance_over_all_atoms_A": [0.0, 0.12, 0.23, 0.37, 0.47, 0.59, 0.73, 0.88, 1.04, 1.16], "energy_meV_per_cell": [0.0, 20.9, 65.1, 134.7, 168.3, 184.0, 160.0, 99.7, 24.6, 0.0], "polar_shift_A": [0.41, 0.35, 0.29, 0.18, 0.1, 0.0, -0.13, -0.24, -0.35, -0.41], "bonds_at_the_top_A": ["Sn: 1 Te at 2.86, 1 Te at 3.06, 1 Te at 3.08, 1 Te at 3.24, 1 Te at 3.26", "Si: 1 Te at 2.63, 2 Te at 2.90, 2 Te at 3.48"], "largest_force_left_at_the_top_eV_per_A": 0.013}}, "other_forms_in_larger_cells": {"search": "The learned potential PET-MAD relaxed 96 shaken starts in cells of 1×1, 2×1, 1×2, 3×1 and 2×2, on the polar form's lattice. r²SCAN+rVV10 then roughly relaxed its lowest other forms, which can lead back to one that is listed above.", "r²SCAN+rVV10": [{"cell": "3×1", "energy_over_the_polar_form_meV_per_cell": -23.0, "space_group_within_0.1_A": "P1", "size_of_its_step_V": 0.44, "thickness_A": 4.93}, {"cell": "2×2", "energy_over_the_polar_form_meV_per_cell": 15.0, "space_group_within_0.1_A": "P1", "size_of_its_step_V": 0.53, "thickness_A": 2.9}]}, "r²SCAN+rVV10_structure_relaxed_from_a_polar_start": {"cell_A": [[4.6867, 0.0, 0.0], [0.0, 4.2372, 0.0], [0.0, 0.0, 17.0]], "fractional_positions": {"Si": "0.1001 0.0000 0.5718", "Sn": "0.5790 0.5000 0.4161", "Te": "0.4809 0.5000 0.5839; 0.0218 0.0000 0.4174"}}, "notes_on_the_results": {"doubts": ["In r²SCAN the Berry phase can't be followed from no shift, as when the gap closes on the way. A polarisation is then given only if its last points are smooth, on the smallest branch that points the way in which it grows.", "In r²SCAN the gap closes with no polar shift or at the top, so those energies depend more on the k-mesh."]}, "run_times": ["r²SCAN+rVV10 relaxation in VASP, 2 runs (4 atoms): 504 to 627 s each on 8 vCPUs (Intel Xeon).", "r²SCAN+rVV10 relaxation in VASP, 10 runs (4 atoms): 65 to 1,655 s each on 16 vCPUs (AMD EPYC, Intel Xeon).", "r²SCAN+rVV10 single point and bands in VASP (4 atoms): 77 s on 32 vCPUs (AMD EPYC).", "r²SCAN+rVV10 elastic band in VASP (4 atoms): 1,577 s on 32 vCPUs (AMD EPYC).", "r²SCAN+rVV10 Berry phases in VASP (4 atoms): 403 s on 32 vCPUs (AMD EPYC).", "r²SCAN relaxation in VASP, 12 runs (4 atoms): 90 to 1,849 s each on 16 vCPUs (AMD EPYC, Intel Xeon).", "r²SCAN single point and bands in VASP (4 atoms): 106 s on 32 vCPUs (AMD EPYC).", "r²SCAN relaxation in VASP (4 atoms): 451 s on 8 vCPUs (AMD EPYC).", "r²SCAN elastic band in VASP, 4 runs (4 atoms): 856 to 1,937 s each on 32 vCPUs (AMD EPYC).", "r²SCAN Berry phases in VASP (4 atoms): 329 s on 32 vCPUs (AMD EPYC).", "PBEsol relaxation in VASP, 9 runs (4 atoms): 62 to 568 s each on 8 vCPUs (AMD EPYC, Intel Xeon).", "PBEsol single point and bands in VASP (4 atoms): 113 s on 16 vCPUs (AMD EPYC).", "PBEsol single point and bands with spin–orbit coupling in VASP (4 atoms): 331 s on 32 vCPUs (AMD EPYC).", "PBEsol relaxation in VASP, 2 runs (4 atoms): 267 to 692 s each on 16 vCPUs (AMD EPYC, Intel Xeon).", "PBEsol elastic band in VASP (4 atoms): 824 s on 32 vCPUs (AMD EPYC).", "PBEsol Berry phases in VASP (4 atoms): 247 s on 16 vCPUs (AMD EPYC).", "PBEsol single points in VASP, 9 runs (4 atoms): 42 to 191 s each on 16 vCPUs (AMD EPYC, Intel Xeon).", "PBEsol single points in VASP, 9 runs (4 atoms): 62 to 90 s each on 32 vCPUs (AMD EPYC, Intel Xeon).", "LDA relaxation in VASP, 9 runs (4 atoms): 58 to 425 s each on 8 vCPUs (AMD EPYC, Intel Xeon).", "LDA single point and bands in VASP (4 atoms): 84 s on 16 vCPUs (AMD EPYC).", "LDA relaxation in VASP, 2 runs (4 atoms): 278 to 394 s each on 16 vCPUs (AMD EPYC).", "LDA elastic band in VASP (4 atoms): 631 s on 32 vCPUs (AMD EPYC).", "LDA Berry phases in VASP (4 atoms): 270 s on 16 vCPUs (AMD EPYC).", "LDA single points in VASP, 9 runs (4 atoms): 72 to 121 s each on 16 vCPUs (AMD EPYC, Intel Xeon).", "LDA single points in VASP, 9 runs (4 atoms): 57 to 259 s each on 32 vCPUs (AMD EPYC, Intel Xeon).", "HSE06 single point in VASP, 3 runs (4 atoms): 499 to 645 s each on 32 vCPUs (AMD EPYC, Intel Xeon).", "r²SCAN+rVV10 single points with spin in VASP, 2 runs (4 atoms): 278 to 585 s each on 16 vCPUs (AMD EPYC).", "HSE06 Berry phases in VASP (4 atoms): 777 s on 16 vCPUs (AMD EPYC).", "a search for other forms with the learned potential PET-MAD (16 atoms): 64 s on 16 vCPUs (AMD EPYC).", "r²SCAN+rVV10 relaxation in VASP, 2 runs (12 to 16 atoms): 434 to 674 s each on 32 vCPUs (AMD EPYC).", "r²SCAN+rVV10 single points in VASP, 2 runs (12 to 16 atoms): 132 to 236 s each on 16 vCPUs (AMD EPYC, Intel Xeon)."]}